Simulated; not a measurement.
{"formula": "Co2C", "space_group": "Pnnm", "property": "surface energy and work function", "of": {"face": "(0 1 0)", "termination": "Co, with C at 0.68 Å beneath it as cut"}, "method": {"name": "r²SCAN on a slab", "program": "dft", "known_error": "In our r²SCAN tests on four faces of Fe and Ni, work functions were 0.25 to 1.0 eV too low, and Fe's mean surface energy matched measurement; other magnets' are untested."}, "notes": ["The slab was started in the crystal's magnetic order, and no other was tried at the face.", "The surface stress is rough: in our test on one face of a metal, it went from 0.8 to 1.9 N/m with the mesh and the thickness.", "The moments are sizes, for each element's outermost atoms, however deep those lie. Each is within a sphere whose radius is about 0.4 of its atom's shortest bond, so a change in that bond at the face changes the value by that alone.", "The cut breaks 65.3 Co–Co (2.63 to 2.72 Å) and 16.3 Co–C (1.89 Å) bonds per nm², for the two new faces together.", "The slab is bare and stoichiometric. A learned potential (PET-OMat) chose its cut and starting positions, from which r²SCAN relaxed it. A reconstruction may have been missed, and no other thickness was tried.", "The remaining notes are on the crystal's structure and ground state.", "r²SCAN puts the magnetic metals Cr, Fe and Co too low in energy beside many of their compounds, so one that has been made can seem unstable, most of all where that element is among its competing phases.", "r²SCAN can give a metal moments that are too large, or that the real one lacks, and can choose the wrong order."], "values": {"surface_energy_J_per_m2": 2.37, "work_function_eV": 4.14, "tensile_surface_stress_averaged_over_directions_N_per_m": 1.9, "outer_atoms_move_out_from_slab_middle_A": {"Co": -0.2}, "moment_within_spheres_of_topmost_atoms_μB": {"Co": 1.39}, "their_moment_within_spheres_in_the_crystal_μB": {"Co": 0.69}}, "structure": {"cell": {"a": 4.293, "b": 4.41, "c": 2.855}, "sites": [["Co", "4g", 0.2591, 0.3469, 0], ["C", "2a", 0, 0, 0]], "relaxed_in": "r²SCAN", "starting_structure": "a measured one from the Crystallography Open Database", "slab": {"atoms": 18, "thickness_A": 13.2, "surface_cell": {"a": 2.85, "b": 4.29, "gamma": 90.0}}}, "ground_state": {"method": "r²SCAN", "program": "dft", "energy_above_hull_meV_per_atom": 251, "magnetic_order": "antiferromagnetic"}, "run_times": {"this_property": ["The learned potential PET-OMat, first guess at the structure, which DFT may not use (6 atoms): 10 s on 4 vCPUs (Intel Xeon).", "The learned potential PET-OMat, screening and relaxations of candidate slabs, 3 runs (at most 96 atoms): from 28 s (1 face) to 2.9 min (14 faces) on 16 vCPUs (Intel Xeon), summing to 4.0 min.", "r²SCAN relaxation in a fixed cell, 3 runs (spin-polarised, cell with vacuum): from 6.0 min (18 atoms, 117 k-points, 5 steps) to 22 min (30 atoms, 63 k-points, 5 steps) on 16 vCPUs (AMD EPYC), summing to 38 min.", "r²SCAN single point, 6 runs (spin-polarised): from 98 s (6 atoms, 3,705 k-points) to 12 min (30 atoms, 143 k-points, cell with vacuum) on 16 vCPUs, summing to 31 min.", "Together these used 19 vCPU-hours.", "These runs were for 3 cuts of its faces together."]}}